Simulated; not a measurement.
{"formula": "Cd", "space_group": "P6_3/mmc", "property": "the elastic constants, and the bulk, shear and Young's moduli", "method": {"name": "small strains, starting from the crystal as relaxed in r²SCAN+D3", "program": "our DFT code", "run_in": "r²SCAN+D3", "as_run": ["Our DFT code strained the relaxed crystal, in r²SCAN+D3."], "by_quantity": ["bulk modulus: r²SCAN+D3, Hill's mean"], "in_general": "The cell is strained slightly along each independent direction, its atoms are relaxed, and the elastic constants are read from the stresses, in the ground state's own method and magnetic order. The moduli are Hill's means for a dense polycrystal at 0 K. They say how a perfect crystal gives at first, and nothing of when it yields or breaks. Our DFT code, VASP or ABINIT gives the forces and stresses, and our own scripts fit the constants to them. Outside our DFT code they also relax the atoms, and they correct VASP's stress for its cutoff."}, "notes": ["Our DFT code strained the relaxed crystal, in r²SCAN+D3."], "caution": "Some of these results are doubtful; see the notes after them.", "structure": {"cell": {"a": 2.948, "c": 5.666}, "sites": [["Cd", "2c", "1/3", "2/3", 0.25]], "relaxed_in": "r²SCAN+D3", "starting_structure": "a measured one from the Crystallography Open Database"}, "values": {"bulk_modulus_in_GPa": 55, "shear_modulus_in_GPa": 27, "Young's_modulus_in_GPa": 69}, "notes_on_the_results": {"notes": ["Elastic constants in GPa (atoms relaxed under strains of about 2%, x along a and y in the plane of a and b): C₁₁ = 137, C₁₂ = 50.2, C₁₃ = 37.6, C₃₃ = 47.9, C₄₄ = 20.0.", "A polycrystal, by Hill's mean: bulk modulus 54.9 GPa, shear modulus 26.9 GPa, Young's modulus 69.3 GPa, Poisson's ratio 0.29. The crystal is so anisotropic that the mean is only a rough guide, since Reuss's and Voigt's bounds put the bulk modulus between 46.3 and 63.5 GPa."]}, "run_times": {"this_calculation": ["Our DFT code, r²SCAN+D3 relaxation in a fixed cell for the elastic constants, 4 runs (2 atoms, 11,760 k-points): from 7 s (1 step) to 60 s (3 steps) on 16 vCPUs, summing to 2.1 min."]}}